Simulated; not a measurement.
{"subject": "Si with Be on 1.56% of the Si sites (7.7×10²⁰ cm⁻³)", "series": ["Dopants on 1.56% of the Si sites of Si (7.7×10²⁰ cm⁻³)", "Be in Si"], "host": {"name": "Si", "space_group": "Fd-3m", "conventional_vectors_ang": {"a": [5.444, 0.0, 0.0], "b": [0.0, 5.444, 0.0], "c": [0.0, 0.0, 5.444]}, "about": "Its lattice was relaxed beforehand in our DFT code, with r²SCAN.", "conduction_edge_at": "0.83 of the way from Γ to X", "valence_edge_at": "Γ"}, "cell": {"about": "One neutral dopant in a periodic cell with the undoped lattice, so the dopants form an ordered array, all of them substitutional, with no pairs, clusters or compensating defects. It doesn't show whether so much can be dissolved, or how much of it would be active in a real sample. In particular, one neutral dopant can't form a negative DX centre by taking another's electron.", "formula": "Si63Be", "nearest_dopants_apart_ang": 10.9, "vectors_ang": [[10.889, 0.0, 0.0], [0.0, 10.889, 0.0], [0.0, 0.0, 10.889]]}, "structure": {"method": "r²SCAN in VASP 6.6.1 (our patched build), on a k-mesh of 3×3×3, through Γ, with our own optimiser. PBEsol first relaxed 6 starts with no symmetry in a cell of 64 atoms: the dopant on its site, with its neighbours moved out or in, with a bond broken in either of two ways, and shaken. r²SCAN then relaxed the lowest few there, each with the symmetry that it nearly had, and the best once more with no symmetry and a bond stretched. A form with less symmetry is taken only if it's lower by about 0.03 eV. In r²SCAN, a dopant whose valence differs from the replaced atom's began with a moment, and unless one is given lost it, or was lower without it. A hybrid's own relaxation, which wasn't run, might trap a carrier that this leaves free.", "site": "Si site, beside 4 Si", "point_group": "-43m", "keeps_the_site's_symmetry": true, "dopant's_move_ang": 0.0, "bonds_ang": ["Si 2.243", "Si 2.243", "Si 2.243", "Si 2.243"], "the_replaced_atom's_bonds_ang": ["Si 2.357", "Si 2.357", "Si 2.357", "Si 2.357"], "atoms_near_the_dopant_ang": ["Be 0.000 0.000 0.000", "Si -1.295 -1.295 -1.295", "Si -1.295 1.295 1.295", "Si 1.295 -1.295 1.295", "Si 1.295 1.295 -1.295", "Si -0.018 2.701 2.701", "Si 0.018 2.701 -2.701", "Si 0.018 -2.701 2.701", "Si -0.018 -2.701 -2.701", "Si 2.701 -0.018 2.701", "Si 2.701 0.018 -2.701", "Si 2.701 2.701 -0.018", "Si 2.701 -2.701 0.018", "Si -2.701 0.018 2.701", "Si -2.701 -0.018 -2.701", "Si -2.701 2.701 0.018", "Si -2.701 -2.701 -0.018"]}, "lattice_strain": {"method": "r²SCAN in VASP 6.6.1 (our patched build): the doped cell's stress, less the undoped cell's and corrected for the plane waves' cutoff and the forces left on its atoms, over the host's stiffness. This is the strain that would free the cell, to first order, averaged over the dopant's orientations. It includes the free carriers' own effect. The bands below are at the undoped lattice, and the gap's further change is the undoped host's under this strain, in r²SCAN.", "known_error": "Against measured lattices, for 17 dopants in Si, Ge, diamond, GaAs, GaSb and two oxides, the median error in the strain over the dopants' density was 0.25 Å³, or 9%, with every sign right, which passed our check. In those oxides, Nb's in SrTiO₃ was 1% too large, and Sn's in In₂O₃ 37% too small. It has no layered host.", "mean_linear_strain_percent": -0.174, "linear_strain_over_the_dopants'_density_ang3": -2.24, "gap's_further_change_eV": -0.009}, "bands": {"method": "Each method is a self-consistent run in VASP 6.6.1 (our patched build) on the structure above, with a Gaussian smearing of 0.08 eV and no spin–orbit coupling. Our own script unfolds its orbitals by projecting them on the host's Bloch states. A doped cell's band edge is where most of the weight of the host's edge state has gone, so the dopant's own states may lie in the gap beyond it. Where the dopant splits degenerate states, an edge or valley is the mean of those that fold onto one k-point of the cell. Changes are from the same cell with no dopant, and an edge's own shift is against the mean potential at the cores of the host's atoms beyond the dopant's neighbours. A share on an atom is that of the weight within all the atoms' spheres. Carriers count as free where over half of their orbital (or 35%, if that gives a whole number of them) lies on the host's few states nearest the edge, or nearly all on its nearest dozen, and the edge itself holds some. Two filled orbitals that share one such state evenly count as one. The plane waves reach 330 eV, with the PAW files Be_GW and Si_GW. The undoped host's Fermi surface for that many carriers comes from fine k-meshes of its primitive cell, in the same method, at 0 K, and gives the rigid bands' values. The unfolded band's shift and slope at 4 pairs of k-points then give the values with the dopant, and those with the same carriers in a uniform background in its place. Those points lie away from the array's Bragg planes, on HSE06's surface for the nearest of 0.5, 1, 2 or 3 carriers in the cell. An ordered array also slows an orbital just by mixing in the host's states that it folds nearby, as a random alloy wouldn't. So the slope is divided by that which the same mixture of up to 14 of the nearest would have in the rigid bands. The Fermi level and the edges keep the array's repulsion between those states, except among nearly level ones, whose mean is taken. The optical mass is ne²/ε₀ωp², with ωp unscreened, so a measured plasma edge lies lower by about √ε∞. It has no enhancement by phonons. None of these functionals has the carriers' dynamical screening, which narrows a real doped crystal's gap, and only the hybrid has part of their exchange. The array folds host states near the valence edge onto each other, and the dopant's self-consistent potential mixes them. The scattering potential is the root-mean-square matrix element between those that first become nearly level, about 0.29 eV from the edge and 0.58 Å⁻¹ apart, times the cell's volume. Where a second band is nearly level at the same wavevector, the mean includes the element with it too, which may be zero by symmetry. In the Born approximation the rate of scattering between them goes as its square. It isn't a mobility, and says nothing of scattering between other states. It's left out where the dopant mixes them strongly with further levels.", "known_error": "The masses missed our check against measured plasma energies: for 10 pairs of host and dopant, HSE06's median error was 32%, and the meta-GGAs' 19 to 34%. In HSE06, Mo in In₂O₃ got no mass, and counts as a miss. P in Ge was within 1%, Sn in In₂O₃ about 10% too light, C in GaAs 45% too heavy, and Nb in SrTiO₃ 65% too light. Two labs' masses for Al in ZnO themselves differ by a factor of 1.8. The rise of the absorption edge, or of the Fermi level over the valence edge, missed our check: for 10 donors in oxides and GaN, HSE06's was always above the measured one, by a median of 0.24 eV, or 82%, and the meta-GGAs' by 0.23 to 0.29 eV. It had the right order in 39 of the 41 pairs of one lab's samples that differ by over 0.05 eV. The gap's narrowing by carriers missed our check: for Si in β-Ga₂O₃ and Zn in GaAs, HSE06 gave only about 12% of that inferred from measurements, and the meta-GGAs about 5%. In our tests on F in ZnO and Al in Si, a cutoff of 620 eV with finer grids moved the meta-GGAs' change of gap, Fermi level and mass by at most 1%. For Al in 54 atoms of Si, a finer k-mesh moved HSE06's by 3%, 1% and under 1%. The array's shape matters. For 147 dopants in two shapes of cell, scaled to one concentration, r²SCAN's change of gap differed by a median of 0.012 eV (28% of it), and for one in ten by over 0.04 eV, or more than its own size. Between two shapes of cell, for 120 donors and acceptors in r²SCAN, the dopant's effect on the Fermi level differed by a median of 0.006 eV (2% of its depth), and for one in ten by over 0.04 eV (9%). Its effect on the mass differed by under 4% of the mass for nine in ten.", "HSE06, a screened hybrid": {"k_mesh": "2×2×2, shifted off Γ", "spin": "It was run without spin.", "outcome": "Each dopant gives 2 free holes to the host's valence band, or 1.5×10²¹ cm⁻³.", "undoped_gap_eV": 1.142, "gap_change_eV": -0.166, "conduction_edge": {"shift_eV": 0.097, "weight_kept_percent": 99, "on_the_dopant_percent": 0.5}, "valence_edge": {"shift_eV": 0.263, "weight_kept_percent": 90, "on_the_dopant_percent": 5.4, "split_between": [{"shift_eV": -0.682, "weight_percent": 9}, {"shift_eV": 0.263, "weight_percent": 90}]}, "free_holes": {"with_the_dopant": {"fermi_level_below_the_valence_edge_eV": 0.355, "fermi_level_below_the_conduction_edge_eV": 1.331, "optical_mass_in_electron_masses": 0.396, "unscreened_plasma_energy_eV": 2.32}, "undoped_in_a_uniform_background": {"gap_change_eV": -0.014, "fermi_level_below_the_valence_edge_eV": 0.404, "optical_mass_in_electron_masses": 0.385, "unscreened_plasma_energy_eV": 2.36}, "undoped_with_rigid_bands": {"fermi_level_below_the_valence_edge_eV": 0.394, "optical_mass_in_electron_masses": 0.389, "unscreened_plasma_energy_eV": 2.34, "states_at_the_fermi_level_per_eV_cm3": 6.3e+21}}, "band_at_the_fermi_surface": {"slope_over_the_undoped_band's": 0.98, "at_each_pair_of_k_points": [1.02, 1.01, 0.96, 0.96], "with_only_the_seven_nearest_put_down_to_the_array": 0.92, "with_the_array's_own_slowing": 0.84, "weight_kept_percent": 71, "on_the_dopant_percent": 8.0, "mostly_in_its_shell": "p", "on_the_replaced_atom_when_undoped_percent": 1.6}, "scattering_potential_for_holes_eV_ang3": 110.0}, "r²SCAN, a meta-GGA": {"k_mesh": "6×6×6, shifted off Γ", "spin": "It was run without spin.", "outcome": "Each dopant gives 2 free holes to the host's valence band, or 1.5×10²¹ cm⁻³.", "undoped_gap_eV": 0.779, "gap_change_eV": -0.111, "conduction_edge": {"shift_eV": 0.101, "weight_kept_percent": 99, "on_the_dopant_percent": 0.5}, "valence_edge": {"shift_eV": 0.212, "weight_kept_percent": 91, "on_the_dopant_percent": 5.2, "split_between": [{"shift_eV": -0.673, "weight_percent": 8}, {"shift_eV": 0.212, "weight_percent": 91}]}, "free_holes": {"with_the_dopant": {"fermi_level_below_the_valence_edge_eV": 0.35, "fermi_level_below_the_conduction_edge_eV": 1.018, "optical_mass_in_electron_masses": 0.402, "unscreened_plasma_energy_eV": 2.3}, "undoped_in_a_uniform_background": {"gap_change_eV": 0.032, "fermi_level_below_the_valence_edge_eV": 0.394, "optical_mass_in_electron_masses": 0.391, "unscreened_plasma_energy_eV": 2.34}, "undoped_with_rigid_bands": {"fermi_level_below_the_valence_edge_eV": 0.396, "optical_mass_in_electron_masses": 0.389, "unscreened_plasma_energy_eV": 2.34, "states_at_the_fermi_level_per_eV_cm3": 6.3e+21}, "rigid_bands'_change_with_spin_orbit_coupling": {"fermi_level's_depth_eV": 0.015, "optical_mass_percent": 1}}, "band_at_the_fermi_surface": {"slope_over_the_undoped_band's": 0.97, "at_each_pair_of_k_points": [1.0, 0.99, 0.94, 0.95], "with_only_the_seven_nearest_put_down_to_the_array": 0.91, "with_the_array's_own_slowing": 0.84, "weight_kept_percent": 72, "on_the_dopant_percent": 7.8, "mostly_in_its_shell": "p", "on_the_replaced_atom_when_undoped_percent": 1.6}, "scattering_potential_for_holes_eV_ang3": 100.0}, "TASK, a meta-GGA made for band gaps": {"k_mesh": "6×6×6, shifted off Γ", "spin": "It was run without spin.", "outcome": "Each dopant gives 2 free holes to the host's valence band, or 1.5×10²¹ cm⁻³.", "undoped_gap_eV": 1.024, "gap_change_eV": -0.128, "conduction_edge": {"shift_eV": 0.109, "weight_kept_percent": 99, "on_the_dopant_percent": 0.5}, "valence_edge": {"shift_eV": 0.237, "weight_kept_percent": 91, "on_the_dopant_percent": 4.8, "split_between": [{"shift_eV": -0.759, "weight_percent": 8}, {"shift_eV": 0.237, "weight_percent": 91}]}, "free_holes": {"with_the_dopant": {"fermi_level_below_the_valence_edge_eV": 0.393, "fermi_level_below_the_conduction_edge_eV": 1.29, "optical_mass_in_electron_masses": 0.373, "unscreened_plasma_energy_eV": 2.39}, "undoped_in_a_uniform_background": {"gap_change_eV": 0.034, "fermi_level_below_the_valence_edge_eV": 0.444, "optical_mass_in_electron_masses": 0.359, "unscreened_plasma_energy_eV": 2.44}, "undoped_with_rigid_bands": {"fermi_level_below_the_valence_edge_eV": 0.445, "optical_mass_in_electron_masses": 0.358, "unscreened_plasma_energy_eV": 2.44, "states_at_the_fermi_level_per_eV_cm3": 5.7e+21}}, "band_at_the_fermi_surface": {"slope_over_the_undoped_band's": 0.96, "at_each_pair_of_k_points": [0.98, 0.98, 0.94, 0.95], "with_only_the_seven_nearest_put_down_to_the_array": 0.91, "with_the_array's_own_slowing": 0.84, "weight_kept_percent": 72, "on_the_dopant_percent": 7.4, "mostly_in_its_shell": "p", "on_the_replaced_atom_when_undoped_percent": 1.6}, "scattering_potential_for_holes_eV_ang3": 110.0}, "LAK, a meta-GGA made for gaps and bonding": {"k_mesh": "6×6×6, shifted off Γ", "spin": "It was run without spin.", "outcome": "Each dopant gives 2 free holes to the host's valence band, or 1.5×10²¹ cm⁻³.", "undoped_gap_eV": 1.137, "gap_change_eV": -0.124, "conduction_edge": {"shift_eV": 0.103, "weight_kept_percent": 99, "on_the_dopant_percent": 0.5}, "valence_edge": {"shift_eV": 0.227, "weight_kept_percent": 89, "on_the_dopant_percent": 5.8, "split_between": [{"shift_eV": -0.639, "weight_percent": 10}, {"shift_eV": 0.227, "weight_percent": 89}]}, "free_holes": {"with_the_dopant": {"fermi_level_below_the_valence_edge_eV": 0.337, "fermi_level_below_the_conduction_edge_eV": 1.35, "optical_mass_in_electron_masses": 0.425, "unscreened_plasma_energy_eV": 2.24}, "undoped_in_a_uniform_background": {"gap_change_eV": 0.032, "fermi_level_below_the_valence_edge_eV": 0.39, "optical_mass_in_electron_masses": 0.406, "unscreened_plasma_energy_eV": 2.29}, "undoped_with_rigid_bands": {"fermi_level_below_the_valence_edge_eV": 0.392, "optical_mass_in_electron_masses": 0.404, "unscreened_plasma_energy_eV": 2.3, "states_at_the_fermi_level_per_eV_cm3": 6.4e+21}}, "band_at_the_fermi_surface": {"slope_over_the_undoped_band's": 0.95, "at_each_pair_of_k_points": [0.98, 0.98, 0.93, 0.93], "with_only_the_seven_nearest_put_down_to_the_array": 0.89, "with_the_array's_own_slowing": 0.81, "weight_kept_percent": 68, "on_the_dopant_percent": 8.9, "mostly_in_its_shell": "p", "on_the_replaced_atom_when_undoped_percent": 1.6}, "scattering_potential_for_holes_eV_ang3": 110.0, "notes": ["The mass with the dopant is rough, and may change much with the cell, since the band keeps only 68% of its weight at the sampled k-points."]}, "agreement": "The methods agree on the number of free carriers. At the undoped lattice the gap narrows in HSE06, r²SCAN, TASK and LAK. Against the rigid bands', the optical mass changes by no more than 8% in HSE06, r²SCAN, TASK and LAK."}, "run_times": ["PBEsol relaxation of a doped cell in VASP, 6 runs (64 atoms): 189 to 292 s each on 8 vCPUs (AMD EPYC).", "r²SCAN relaxation of a doped cell in VASP (64 atoms): 352 s on 16 vCPUs (Intel Xeon).", "r²SCAN relaxation of a doped cell in VASP (64 atoms): 666 s on 32 vCPUs (AMD EPYC).", "r²SCAN bands of the doped cell in VASP (64 atoms): 382 s on 16 vCPUs (Intel Xeon).", "r²SCAN stress of the doped cell in VASP (64 atoms): 446 s on 16 vCPUs (Intel Xeon).", "r²SCAN stress of the undoped cell in VASP (64 atoms): 514 s on 16 vCPUs (AMD EPYC).", "r²SCAN bands of the undoped cell in VASP (64 atoms): 364 s on 16 vCPUs (Intel Xeon).", "r²SCAN bands of the undoped cell with carriers in a uniform background in VASP (64 atoms): 435 s on 16 vCPUs (AMD EPYC).", "TASK bands of the doped cell in VASP (64 atoms): 554 s on 16 vCPUs (AMD EPYC).", "TASK bands of the undoped cell in VASP (64 atoms): 354 s on 16 vCPUs (Intel Xeon).", "TASK bands of the undoped cell with carriers in a uniform background in VASP (64 atoms): 409 s on 16 vCPUs (Intel Xeon).", "LAK bands of the doped cell in VASP (64 atoms): 413 s on 16 vCPUs (Intel Xeon).", "LAK bands of the undoped cell in VASP (64 atoms): 443 s on 16 vCPUs (AMD EPYC).", "LAK bands of the undoped cell with carriers in a uniform background in VASP (64 atoms): 560 s on 16 vCPUs (AMD EPYC).", "HSE06 bands of the doped cell in VASP (64 atoms): 1,251 s on 32 vCPUs (Intel Xeon).", "HSE06 bands of the undoped cell in VASP (64 atoms): 1,098 s on 32 vCPUs (AMD EPYC).", "HSE06 bands of the undoped cell with carriers in a uniform background in VASP (64 atoms): 966 s on 32 vCPUs (AMD EPYC)."]}